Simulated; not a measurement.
{"material": "amorphous SiO₂/largely crystalline HfO₂ with an oxide layer of 75% Ce and 25% Dy", "family": "dipole layers between amorphous silica and largely crystalline hafnia", "design": {"dopant": "Ce", "codopant": "Dy", "share": 25}, "added_cations_1e14_per_cm2": {"Ce": 5.44, "Dy": 1.81}, "method": "Learned potentials made this structure. NEP89 quenched the two films, and PET-MAD relaxed them, and then, with every mass set to 25 u, melted the middle of the stack at 5000 K, held it at 3200 K for 4.5 ps, cooled it to 1400 K in 9 ps and then to 100 K, and relaxed it. r²SCAN in our DFT code at 500 eV (PAW, Γ point, dipole correction) then relaxed it for up to 12 steps, towards 0.12 eV/Å. Atoms tagged 0 stayed where the potentials put them, and those tagged 2 moved as one body. The undoped stacks' and crystalline oxides' values were calculated beforehand in our DFT code, with the same PAW files. A threshold shift is the vacuum step of a blank, which is the same stack with a layer of HfO₂, less this stack's. The learned potential is poor for open 4f shells, so it melted Y in place of Dy, and only the DFT relaxation tells the two apart. There Dy is trivalent, with its 4f electrons held in the core, so their levels are left out of the gap.", "check_against_measurements": "This method missed its check: for six elements, differences between mean shifts were 0.32 V off, where 0.25 was allowed and predicting no change gives 0.44. That supports a large change's direction, and not its size. The other quantities are unchecked. No measured shift was compared for Ce. Measured with Dy alone, in other stacks: about −0.25 V from a 1 nm cap, of which an unknown share reached the interface (Van Elshocht et al., Journal of Vacuum Science and Technology B 27, 209, 2009).", "limits": "There is no silicon channel, gate metal or fixed charge, and the layer was put at the interface by hand. The potentials have no explicit long-range electrostatics. PET-MAD's energies favour large dipoles more than r²SCAN's do, so it probably exaggerates differences between layers. The slab's free faces can set its gap. The melt's height is fixed by an assumed volume for each oxide, which the added thickness mostly repeats.", "note": "This is one small glass. Its step scatters from glass to glass by 0.6 to 1.2 V, depending on the layer, so only the mean of many is a prediction. A state's shares are as our DFT code divides it among the atoms, and another division would give other shares.", "caution": "Some of these results are doubtful; see the notes after them.", "zero_of_the_shifts": "The blank only adds HfO₂ to HfO₂, which should shift nothing, yet its vacuum step lies 0.26 ± 0.05 V from that of the stack with no layer, for an unknown cause. So the zero of these shifts is unsure by about that much, and those from the blank were mostly more negative than the measured ones.", "threshold_shift_of_all_cells_V": {"mean": -0.391, "standard_error": 0.057, "cells": 126, "mean_from_the_stack_with_no_layer": -0.13}, "r2SCAN": {"vacuum_step_hafnia_less_silica_eV": 0.355, "slab_gap_eV": 0.697, "highest_filled_state_shares": {"O": 0.95, "Si": 0.0, "Hf": 0.05, "Dy": 0.0, "Ce": 0.0}, "lowest_empty_state_shares": {"O": 0.03, "Si": 0.0, "Hf": 0.0, "Dy": 0.0, "Ce": 0.96}, "threshold_shift_V": -2.036, "largest_force_left_eV_per_angstrom": 0.119, "dopants": {"Ce": {"effective_coordination_number": 4.45, "oxygen_bond_angstrom": 2.19, "share_of_its_oxygens_on_Si": 0.45, "share_of_its_oxygens_on_Hf": 0.36}, "Dy": {"effective_coordination_number": 4.18, "oxygen_bond_angstrom": 2.193, "share_of_its_oxygens_on_Si": 0.33, "share_of_its_oxygens_on_Hf": 0.22}}, "Si_O_Si_bridges": 41, "oxygens_on_one_Si": 14, "O_O_bonds": 0}, "structure_from_the_learned_potentials": {"cell_angstrom": [10.5, 10.5, 30.0], "elements": "O O Si O O Si O Si Si O O O Si O O O O O O O O O O Si O O O O O Si Si O Si Si O O O O Si O O O O Si Si O Si Si Si O O Si Si O Si O O O Si O O O Si O Si O O Si O O O Si O O Hf O O O Hf O Hf O O O O O O Hf O O Hf O O O O O Hf O Hf O Hf O Hf O Hf Hf O Hf Hf Hf O Hf O O Hf O O Hf O Hf O Hf O O O O O O O O Hf Hf O Hf O O O O Hf O Hf O O O O O O O Dy O Ce O Ce O Ce Ce O O O Ce O O O O Dy Ce O", "tags": "10111001000001111011110001100110010111100010001010000010110100100001101012122121121112211211112112221122221222212121212211221221111211122221121211111111111111111111111", "positions_angstrom": [[8.435, 9.59, 11.184], [4.267, 9.809, 8.987], [1.057, 0.554, 11.858], [9.33, 2.92, 13.766], [10.278, 1.529, 11.633], [1.011, 0.326, 6.94], [6.202, 9.382, 7.067], [6.214, 2.964, 17.136], [4.406, 6.244, 7.409], [1.91, 1.123, 5.838], [3.037, 5.492, 7.799], [6.726, 3.792, 5.379], [10.164, 8.204, 6.827], [0.941, 6.256, 10.348], [7.714, 2.141, 11.774], [5.398, 7.777, 16.916], [9.152, 4.214, 11.099], [7.624, 4.59, 7.797], [2.522, 8.35, 10.055], [6.068, 1.643, 16.227], [5.058, 9.908, 15.182], [2.049, 0.389, 10.582], [8.337, 10.475, 8.057], [10.288, 6.881, 9.369], [7.386, 8.302, 9.106], [1.934, 3.961, 9.543], [6.826, 7.586, 11.69], [5.408, 3.419, 7.661], [9.9, 5.67, 8.363], [4.675, 0.919, 15.734], [9.199, 9.571, 12.636], [10.489, 1.35, 7.645], [3.357, 1.663, 6.365], [1.957, 5.025, 10.776], [8.288, 2.269, 6.726], [1.943, 0.962, 13.081], [0.72, 6.861, 13.979], [3.431, 5.685, 10.979], [7.942, 8.171, 10.616], [9.252, 4.658, 5.875], [2.946, 2.609, 7.646], [0.332, 9.541, 6.214], [8.649, 8.293, 13.432], [2.288, 4.052, 7.975], [7.985, 3.82, 6.407], [8.599, 2.178, 9.361], [8.079, 3.164, 10.558], [4.647, 9.438, 7.446], [2.634, 9.838, 9.51], [0.233, 6.815, 6.192], [1.908, 10.267, 8.164], [6.268, 4.406, 8.65], [8.918, 1.454, 7.964], [4.84, 5.424, 6.043], [7.368, 7.274, 13.318], [10.433, 8.205, 8.441], [1.367, 9.501, 15.084], [6.638, 3.866, 10.099], [7.622, 9.087, 7.721], [9.164, 7.14, 10.517], [4.16, 0.255, 6.593], [5.475, 5.844, 8.617], [9.012, 1.804, 12.674], [4.175, 7.852, 7.199], [10.364, 5.351, 6.831], [8.543, 8.26, 6.668], [1.026, 4.237, 6.974], [5.04, 8.296, 15.409], [6.226, 7.585, 14.43], [4.233, 2.712, 5.449], [0.585, 4.387, 14.834], [5.255, 3.833, 6.064], [5.162, 4.227, 17.17], [6.777, 0.9, 24.56], [7.114, 2.632, 20.49], [6.78, 4.4, 24.57], [1.526, 0.898, 24.561], [5.661, 0.985, 20.886], [2.821, 9.641, 24.192], [0.477, 7.94, 20.901], [7.186, 6.194, 20.511], [9.547, 2.648, 22.801], [6.005, 2.416, 18.705], [0.587, 2.634, 19.06], [3.601, 7.68, 15.01], [9.218, 7.9, 24.613], [6.825, 6.147, 22.609], [4.416, 4.46, 19.198], [5.669, 4.308, 20.837], [6.822, 9.65, 22.603], [1.903, 6.168, 20.477], [0.463, 0.936, 21.022], [3.061, 7.866, 20.712], [5.689, 7.866, 20.899], [6.826, 2.657, 22.607], [1.205, 1.826, 15.791], [9.791, 4.393, 19.303], [1.574, 6.144, 22.609], [2.824, 2.644, 24.195], [6.778, 7.901, 24.562], [7.117, 9.643, 20.475], [8.222, 4.454, 20.707], [8.073, 9.647, 24.187], [4.294, 9.643, 22.801], [0.16, 0.898, 23.087], [8.074, 2.646, 24.191], [5.886, 6.158, 18.95], [8.074, 6.147, 24.194], [2.822, 6.142, 24.196], [0.159, 7.897, 23.088], [3.967, 7.894, 24.619], [4.383, 0.79, 19.109], [3.972, 4.392, 24.621], [8.189, 0.908, 20.816], [5.408, 7.894, 23.091], [0.543, 6.155, 19.012], [4.296, 6.145, 22.808], [9.676, 0.944, 19.375], [1.525, 7.894, 24.564], [0.163, 4.398, 23.091], [2.995, 0.821, 20.628], [1.933, 9.59, 20.551], [9.218, 0.895, 24.612], [9.545, 9.648, 22.796], [0.116, 8.199, 17.271], [3.966, 0.889, 24.614], [1.576, 2.654, 22.608], [3.338, 6.16, 18.853], [0.47, 4.409, 20.975], [3.179, 9.489, 18.815], [4.522, 7.903, 19.158], [5.413, 4.397, 23.095], [7.922, 5.789, 13.314], [1.932, 2.644, 20.506], [3.447, 2.681, 19.04], [4.298, 2.647, 22.808], [1.572, 9.645, 22.605], [9.222, 4.395, 24.615], [5.408, 0.895, 23.089], [8.248, 7.878, 20.716], [9.802, 7.986, 19.157], [1.529, 4.397, 24.569], [8.571, 9.666, 19.025], [9.546, 6.147, 22.805], [3.769, 0.728, 17.077], [4.02, 1.918, 14.683], [5.721, 9.657, 19.014], [7.58, 3.713, 16.694], [2.204, 2.788, 14.123], [1.522, 4.308, 12.161], [1.302, 10.274, 16.95], [8.595, 2.671, 19.025], [4.451, 7.499, 10.7], [9.864, 0.837, 17.268], [9.82, 2.722, 16.149], [7.011, 5.999, 16.884], [8.82, 0.392, 13.466], [0.312, 9.567, 12.249], [8.638, 6.444, 15.915], [2.129, 8.331, 13.593], [0.594, 9.843, 19.096], [8.501, 6.22, 18.769], [4.063, 8.393, 12.354], [10.162, 4.437, 17.284], [0.28, 6.286, 16.261], [9.993, 5.05, 13.013], [2.967, 4.449, 20.716]]}, "structure_after_r2SCAN": {"cell_angstrom": [10.5, 10.5, 30.0], "elements": "O O Si O O Si O Si Si O O O Si O O O O O O O O O O Si O O O O O Si Si O Si Si O O O O Si O O O O Si Si O Si Si Si O O Si Si O Si O O O Si O O O Si O Si O O Si O O O Si O O Hf O O O Hf O Hf O O O O O O Hf O O Hf O O O O O Hf O Hf O Hf O Hf O Hf Hf O Hf Hf Hf O Hf O O Hf O O Hf O Hf O Hf O O O O O O O O Hf Hf O Hf O O O O Hf O Hf O O O O O O O Dy O Ce O Ce O Ce Ce O O O Ce O O O O Dy Ce O", "tags": "10111001000001111011110001100110010111100010001010000010110100100001101012122121121112211211112112221122221222212121212211221221111211122221121211111111111111111111111", "positions_angstrom": [[8.536, 9.697, 11.09], [4.267, 9.809, 8.987], [1.171, 0.746, 11.815], [9.412, 3.086, 13.855], [10.437, 1.784, 11.737], [1.011, 0.326, 6.94], [6.202, 9.382, 7.067], [6.711, 3.434, 17.061], [4.406, 6.244, 7.409], [1.91, 1.123, 5.838], [3.037, 5.492, 7.799], [6.726, 3.792, 5.379], [10.164, 8.204, 6.827], [1.006, 6.318, 10.285], [7.826, 2.25, 11.823], [5.794, 8.22, 16.921], [9.209, 4.306, 11.086], [7.624, 4.59, 7.797], [2.566, 8.533, 10.283], [6.506, 2.233, 16.01], [5.688, 10.372, 15.154], [2.098, 0.614, 10.482], [8.337, 10.475, 8.057], [10.288, 6.881, 9.369], [7.386, 8.302, 9.106], [1.922, 3.963, 9.534], [6.882, 7.739, 11.691], [5.408, 3.419, 7.661], [9.9, 5.67, 8.363], [5.16, 1.367, 15.631], [9.316, 9.715, 12.542], [10.489, 1.35, 7.645], [3.357, 1.663, 6.365], [1.992, 5.071, 10.724], [8.288, 2.269, 6.726], [2.185, 1.02, 12.993], [1.078, 7.104, 13.904], [3.498, 5.688, 10.813], [8.003, 8.258, 10.604], [9.252, 4.658, 5.875], [2.946, 2.609, 7.646], [0.332, 9.541, 6.214], [8.823, 8.388, 13.296], [2.288, 4.052, 7.975], [7.985, 3.82, 6.407], [8.599, 2.178, 9.361], [8.153, 3.227, 10.562], [4.647, 9.438, 7.446], [2.655, 9.936, 9.535], [0.233, 6.815, 6.192], [1.908, 10.267, 8.164], [6.268, 4.406, 8.65], [8.918, 1.454, 7.964], [4.84, 5.424, 6.043], [7.468, 7.45, 13.31], [10.433, 8.205, 8.441], [1.234, 9.793, 14.962], [6.681, 3.886, 10.095], [7.622, 9.087, 7.721], [9.19, 7.181, 10.522], [4.16, 0.255, 6.593], [5.475, 5.844, 8.617], [9.123, 1.973, 12.752], [4.175, 7.852, 7.199], [10.364, 5.351, 6.831], [8.543, 8.26, 6.668], [1.026, 4.237, 6.974], [5.381, 8.805, 15.461], [6.392, 7.904, 14.43], [4.233, 2.712, 5.449], [0.781, 4.604, 14.701], [5.255, 3.833, 6.064], [5.683, 4.706, 17.14], [7.408, 1.339, 24.513], [7.7, 3.05, 20.42], [7.411, 4.839, 24.523], [2.157, 1.337, 24.514], [6.277, 1.434, 20.813], [3.452, 10.08, 24.145], [1.087, 8.383, 20.857], [7.768, 6.63, 20.463], [10.178, 3.087, 22.754], [6.586, 2.796, 18.588], [1.172, 3.047, 19.001], [3.792, 8.567, 15.212], [9.85, 8.339, 24.566], [7.456, 6.586, 22.561], [4.97, 4.926, 19.188], [6.284, 4.735, 20.77], [7.453, 10.089, 22.556], [2.484, 6.613, 20.442], [1.09, 1.348, 20.96], [3.656, 8.314, 20.68], [6.307, 8.305, 20.843], [7.457, 3.096, 22.559], [1.604, 2.105, 15.681], [10.402, 4.791, 19.258], [2.205, 6.583, 22.561], [3.455, 3.083, 24.147], [7.409, 8.34, 24.515], [7.695, 10.08, 20.438], [8.827, 4.894, 20.601], [8.704, 10.086, 24.14], [4.925, 10.082, 22.754], [0.791, 1.337, 23.04], [8.705, 3.085, 24.144], [6.436, 6.594, 18.907], [8.705, 6.586, 24.146], [3.454, 6.581, 24.149], [0.79, 8.336, 23.04], [4.598, 8.333, 24.572], [4.961, 1.226, 19.044], [4.603, 4.832, 24.573], [8.798, 1.351, 20.779], [6.039, 8.334, 23.044], [1.066, 6.571, 19.01], [4.927, 6.584, 22.761], [10.272, 1.35, 19.362], [2.157, 8.333, 24.516], [0.794, 4.836, 23.044], [3.606, 1.259, 20.575], [2.529, 10.037, 20.501], [9.849, 1.334, 24.565], [10.176, 10.087, 22.748], [0.652, 8.553, 17.238], [4.597, 1.328, 24.567], [2.207, 3.093, 22.56], [3.88, 6.609, 18.822], [1.083, 4.814, 20.919], [3.759, 9.932, 18.762], [5.079, 8.356, 19.121], [6.044, 4.836, 23.048], [7.942, 5.94, 13.33], [2.534, 3.078, 20.46], [4.035, 3.134, 18.998], [4.93, 3.086, 22.76], [2.203, 10.084, 22.558], [9.853, 4.834, 24.567], [6.039, 1.334, 23.042], [8.862, 8.288, 20.686], [10.371, 8.4, 19.165], [2.16, 4.836, 24.522], [9.152, 10.082, 19.009], [10.177, 6.586, 22.757], [4.324, 1.179, 17.008], [4.362, 2.181, 14.512], [6.303, 10.094, 18.972], [8.095, 4.179, 16.668], [2.486, 2.94, 13.958], [1.6, 4.409, 12.133], [1.773, 10.547, 16.842], [9.183, 3.069, 18.927], [4.498, 7.515, 10.725], [10.399, 1.168, 17.257], [10.221, 3.052, 16.22], [7.512, 6.451, 16.881], [8.939, 0.5, 13.421], [0.415, 9.764, 12.13], [9.082, 6.809, 15.704], [2.286, 8.748, 13.596], [1.181, 10.243, 19.018], [9.021, 6.705, 18.637], [4.226, 8.155, 12.476], [10.72, 4.832, 17.222], [0.663, 6.678, 16.161], [10.078, 5.209, 13.073], [3.567, 4.899, 20.693]]}, "notes_on_the_results": {"known_limit": "Where our DFT code holds a lanthanide's 4f shell in the core, it uses pslibrary's PAW files with an added f projector. That projector was set by agreement with VASP, so a repeat in VASP isn't wholly independent. "}, "run_times": ["melt and quench of 2 cells with the learned potential PET-MAD, 64 runs (167 atoms): 2,269 to 6,037 s each on 4 vCPUs (AMD EPYC, Intel Xeon).", "r²SCAN relaxation in our DFT code, 127 runs (167 atoms): 453 to 4,989 s each on 16 vCPUs (AMD EPYC, Intel Xeon).", "HSE06 single point in our DFT code, 4 runs (167 atoms): 740 to 1,771 s each on 16 vCPUs (Intel Xeon).", "r²SCAN relaxation in our DFT code, with no result as it passed its time limit: 21,604 s on 16 vCPUs (Intel Xeon)."]}